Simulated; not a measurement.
{"formula": "VCrGa", "space_group": "P3m1", "property": "altermagnetism and spin splitting", "method": {"name": "r²SCAN", "program": "dft", "known_error": "Its classing of a given order agreed with a second analysis for all 137 antiferromagnets in our tests, so it is as sure as the calculated order and structure."}, "notes": ["In the calculated order, spins are opposed in all of the Cr–V pairs at 2.53 Å and in all of the Cr–Cr pairs at 2.62 Å. The real crystal's pattern can be another.", "The remaining notes are on the crystal's structure and ground state.", "r²SCAN puts the magnetic metals Cr, Fe and Co too low in energy beside many of their compounds, so one that has been made can seem unstable, most of all where that element is among its competing phases.", "r²SCAN can give a metal moments that are too large, or that the real one lacks, and can choose the wrong order."], "values": {"is_altermagnet": false, "largest_spin_moment_within_a_sphere_μB": 2.04}, "structure": {"cell": {"a": 4.225, "c": 2.622}, "sites": [["V", "1a", 0, 0, 0], ["Cr", "1b", "1/3", "2/3", 0.2581], ["Ga", "1c", "2/3", "1/3", 0.6135]], "relaxed_in": "r²SCAN", "starting_structure": "a calculated one from the Alexandria database"}, "ground_state": {"method": "r²SCAN", "program": "dft", "energy_above_hull_meV_per_atom": 94, "magnetic_order": "antiferromagnetic"}, "notes_on_the_results": {"notes": ["It isn't an altermagnet, since a translation takes one spin's atoms to the other's, which makes the two spins' bands the same at every k-point. None of the orders that were searched is one.", "The remaining notes are on the crystal's structure and ground state.", "The crystal lies 94 meV per atom above another structure of this formula, one from Alexandria in space group I4mm."]}}